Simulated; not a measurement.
{"step": "the O vacancy + H₂ → 2 H on its cations", "site": "a vacancy of O", "place": "5.5 Å into the amorphous HfO₂ from interface 1, amorphous HfO₂ under amorphous Al₂O₃", "stack": "amorphous HfO₂ on amorphous Al₂O₃", "series": ["the reactions of one O vacancy (at O90, a vacancy of O) in a stack of amorphous HfO₂ on amorphous Al₂O₃, by the reagent", "the step the O vacancy + H₂ → 2 H on its cations, at the O vacancy of amorphous HfO₂ in a stack of amorphous HfO₂ on amorphous Al₂O₃, by its depth at interface 1, amorphous HfO₂ under amorphous Al₂O₃"], "model": "The clean cell has 250 atoms and is 11.0 × 11.0 Å in the plane. It repeats 12 Å of amorphous HfO₂ and 11 Å of amorphous Al₂O₃, with no vacuum. The periodic stack has 12 Å of amorphous HfO₂ and 11 Å of amorphous Al₂O₃, with two abrupt interfaces and no hydrogen. Both glasses were melted and quenched together, with walls to keep their cations from mixing, on the learned potential NEP89, and then annealed on the learned potential PET-MAD, while a restraint kept the layers from polarising along the normal. This one was chosen from 8 that r²SCAN relaxed, by their energies, gaps, built-in fields and odd coordinations. r²SCAN aged it by keeping whichever of 210 local disturbances lowered it, and relaxed its atoms and its period at a fixed area. It is one model of many possible local structures.", "method": "Plane-wave PAW DFT in our DFT code, with waves that fade out about a cutoff of 510 eV and end at 561, the one k-point (¼, ¼, ¼) and 0.01 eV of Gaussian smearing. A model of springs sketched routes for this step, with its possible partners and the sides from which they meet. PET-MAD and another learned potential followed those, and proposed 1 route. The meta-GGA r²SCAN took a single point at each one's top, and relaxed the ends of each, with all atoms free in a fixed lattice. It ran a climbing-image nudged elastic band of five inner images on 1 of them. The values in the screened hybrid HSE06, the double range-separated hybrid HISS, r²SCAN+rVV10 and the GGA RPBE are single points on r²SCAN's structures. The periodic images of each stage's fitted dipole are removed by this study's own model of layered dielectrics. Every functional's start, top and end were solved with a search for lower electronic states. This is one step at one site of one model, and another mechanism can be lower. The energies have no vibrations, tunnelling or temperature.", "known_errors": "Against 10 measured activation energies of H₂'s reaction with dangling bonds and of the H's loss, with zero-point terms, HSE06 was 0.35 eV off on average (16% of their size). That missed our marks, but beat predicting no change between like cases. The others' mean misses were: HISS 0.36 eV (17%), r²SCAN 0.39 eV (18%). At the Si and Ge of a channel, its barriers counted from H₂ in the gas were on average 0.33 eV too low (21%), and its energies to free an H atom 0.48 eV too high (18%). Some of the measured barriers count from H₂ dissolved in the oxide, which could move that first error by 0.1 eV (6%) either way. Those are all in Si, SiGe, SiC or SiO₂, and no other material's, passivant's or step's energy was checked. In 162 cases drawn at random, a wider search from another seed found a top over 0.1 eV lower in r²SCAN for 11, by up to 1.05 eV (65% of its barrier). In 124 cases, VASP's r²SCAN barrier on the same structures differed by 0.01 eV on average (0.9%). A site alone was relaxed once from the clean stack's structure, with no search for lower forms. ", "notes": ["In r²SCAN an atom over 5 Å away moves by over 0.4 Å between the ends, so the energies may include a change in the stack itself.", "The hybrids' values are single points on r²SCAN's path.", "In HSE06, HISS, r²SCAN, r²SCAN+rVV10 and RPBE the start has two electrons in the stack's own bands, or on atoms further from the site. Its energy then may depend on this thin cell, so no barrier or reaction energy uses it.", "In HSE06, HISS, r²SCAN, r²SCAN+rVV10 and RPBE the top has an electron in the stack's own bands, or on atoms further from the site. Its energy then may depend on this thin cell, so no barrier or reaction energy uses it."], "conventions": "The reaction energy is the end's less the start's. Each is this route's own local minimum, with the reactants or the products side by side, and their lowest form can lie well under it. Atoms keep their numbers in the clean stack, but for added ones and the site's own H, which follow those, and z runs across the layers. Each near atom is given in one periodic image, so a bond may cross the cell's edge. An IAO charge is an atom's charge in our DFT code's intrinsic atomic orbitals.", "bonds_in_r²SCAN": {"broken": ["Hf37–O219", "H251–H252"], "formed": ["Hf2–O50", "Hf8–H252", "Hf28–H251", "Hf40–O226"]}, "eV over the neutral site alone and H₂ in the gas": {"end": {"HSE06": -1.33, "HISS": -1.47, "r²SCAN": -1.43, "r²SCAN+rVV10": -1.54, "RPBE": -0.91}}, "paths": {"r²SCAN": {"note": "These energies are of the electronic state that the band followed. With the atoms unmoved, the search for lower states lowered the top by 0.38 eV. Only the start, top and end were searched.", "distance_along_it_angstrom": [0.0, 0.54, 0.94, 1.79, 2.6, 3.38, 4.22], "uncorrected_energy_eV": [0.0, 0.08, 0.35, -2.11, -2.52, -2.59, -2.72], "lengths_angstrom": {"Hf2–O50": [2.94, 2.88, 2.84, 2.82, 2.77, 2.48, 2.36], "Hf6–H251": [2.41, 2.38, 2.39, 2.25, 2.07, 2.2, 2.13], "Hf8–H252": [2.89, 2.7, 2.44, 1.92, 1.97, 2.01, 2.05], "Hf28–H251": [3.25, 2.84, 2.68, 2.41, 2.24, 2.29, 2.39], "Hf37–O219": [2.37, 2.38, 2.4, 2.47, 2.65, 2.73, 2.85], "Hf40–O226": [2.89, 2.81, 2.79, 2.75, 2.56, 2.35, 2.27], "Hf40–H252": [2.32, 2.43, 2.52, 2.7, 2.48, 2.1, 2.07], "H251–H252": [0.76, 0.76, 0.84, 1.64, 1.89, 1.95, 2.05]}}}, "hydrogen's_vibrations_in_r²SCAN": {"moving_atoms_with_all_others_held": ["H251", "H252"], "harmonic_modes_per_cm": {"start": [206, 401, 593, 684, 1120, 4065], "top": [267, 579, 603, 653, 947, 2548], "end": [689, 869, 1026, 1175, 1239, 1345]}, "note": "The top's unstable mode needs atoms that are held here, so it isn't among these, and the top's zero-point term keeps a mode too many.", "zero_point_energy_to_add_eV": {"barrier": {"H": -0.091, "D": -0.065}, "reverse_barrier": {"H": -0.046, "D": -0.033}, "reaction_energy": {"H": -0.045, "D": -0.032}}}, "electrons_in_HSE06": {"gap of amorphous HfO₂, eV": 5.55, "start": {"iao_charges": {"H251": 0.07, "H252": 0.02, "Hf40": 1.5, "Hf6": 1.5, "Hf28": 1.56}}, "top": {"iao_charges": {"H251": -0.1, "H252": -0.06, "Hf40": 1.46, "Hf6": 1.48, "Hf28": 1.55}, "hirshfeld_spins": {"Hf38": 0.28, "Hf34": 0.21, "Hf37": 0.18, "Hf8": -0.17}}, "end": {"iao_charges": {"H251": -0.32, "H252": -0.28, "Hf40": 1.43, "Hf6": 1.49, "Hf28": 1.54}, "localised orbitals over the valence edge of amorphous HfO₂": [{"eV": 0.72, "spin": "both", "filling": 1.0, "largest_shares": {"H252": 0.3, "H251": 0.22, "O179": 0.06}}]}}, "ends_in_r²SCAN": {"start": [{"atom": "H251", "bonds_angstrom": {"H252": 0.762, "Hf6": 2.412}, "bond_angles_degrees": [95.2]}, {"atom": "H252", "bonds_angstrom": {"H251": 0.762, "Hf40": 2.316}, "bond_angles_degrees": [80.6]}, {"atom": "Hf40", "bonds_angstrom": {"O47": 1.945, "O104": 2.033, "O50": 2.056, "O179": 2.068, "O89": 2.144, "H252": 2.316}}, {"atom": "Hf6", "bonds_angstrom": {"O57": 2.013, "O56": 2.04, "O213": 2.042, "O194": 2.043, "O43": 2.161, "O92": 2.32, "H251": 2.412}}, {"atom": "Hf28", "bonds_angstrom": {"O222": 1.898, "O79": 2.056, "O58": 2.134, "O89": 2.212, "O184": 2.218, "O57": 2.249}}], "end": [{"atom": "H251", "bonds_angstrom": {"Hf40": 2.103, "Hf6": 2.126, "Hf28": 2.393}, "bond_angles_degrees": [98.0, 107.9, 146.2]}, {"atom": "H252", "bonds_angstrom": {"Hf8": 2.053, "Hf40": 2.07}, "bond_angles_degrees": [119.4]}, {"atom": "Hf40", "bonds_angstrom": {"H252": 2.07, "O179": 2.085, "H251": 2.103, "O104": 2.111, "O89": 2.153, "O47": 2.158, "O226": 2.27, "O50": 2.425}}, {"atom": "Hf6", "bonds_angstrom": {"O213": 2.007, "O56": 2.049, "O57": 2.054, "O194": 2.074, "H251": 2.126, "O43": 2.356, "O92": 2.383}}, {"atom": "Hf28", "bonds_angstrom": {"O222": 1.943, "O58": 2.041, "O57": 2.105, "O89": 2.115, "O79": 2.168, "H251": 2.393, "O184": 2.48}}]}, "near_atoms_in_r²SCAN_angstrom": {"start": {"H252": [-0.25, 0.3, -0.18], "H251": [0.22, 0.89, -0.08], "Hf6": [1.99, 0.02, -1.47], "Hf8": [1.02, -1.43, 1.76], "O213": [2.27, -0.43, 0.5], "O226": [0.27, 0.47, 2.46], "Hf40": [-1.72, 1.78, 0.82], "O57": [0.48, -1.06, -2.26], "O77": [0.38, -2.58, 0.11], "O179": [-2.22, -0.15, 1.37], "O89": [-2.55, 0.75, -0.87], "O56": [1.68, 2.01, -1.18], "Hf28": [-1.53, -0.12, -2.63], "O58": [-2.06, -1.8, -1.43], "O104": [-0.28, 3.21, 0.85], "O103": [-0.72, -1.92, 2.75], "Hf31": [-3.25, -1.25, 0.05], "O111": [-0.83, 3.0, -1.98], "Hf15": [-1.7, -0.18, 3.32], "O79": [-0.11, 0.88, -3.73], "O215": [-2.34, -2.98, 0.87], "O50": [-1.97, 1.86, 2.86], "Hf26": [0.6, 3.82, -1.05], "O194": [3.89, 0.67, -1.13], "O43": [3.13, -1.43, -2.6], "O47": [-3.26, 2.9, 0.41], "Hf2": [0.74, 1.67, 3.98], "O92": [2.7, 0.99, -3.45], "O184": [-2.77, 1.59, -3.31], "O222": [-2.28, -1.1, -4.07], "Hf5": [3.5, 2.5, -2.24], "Hf37": [-1.12, 2.73, -4.09], "O219": [-2.88, 4.26, -4.46]}, "top, those over 0.1 Å from the start": {"H252": [0.0, 0.0, 0.0], "H251": [-0.15, 0.7, -0.44], "O179": [-2.32, -0.13, 1.41], "O194": [3.88, 0.59, -1.2]}, "end, those over 0.1 Å from the start": {"H252": [-0.71, -0.57, 0.47], "H251": [-0.03, 0.86, -0.83], "Hf6": [1.87, 0.11, -1.43], "Hf8": [0.82, -1.37, 1.58], "O226": [0.15, 0.53, 2.33], "Hf40": [-1.27, 1.39, 0.78], "O57": [0.54, -1.21, -2.26], "O77": [0.37, -2.71, -0.02], "O179": [-2.67, 0.1, 1.63], "O89": [-2.43, 0.6, -0.85], "O56": [1.93, 2.13, -1.06], "Hf28": [-1.36, -0.31, -2.43], "O58": [-2.08, -1.94, -1.42], "O103": [-0.82, -1.88, 2.76], "Hf31": [-3.15, -1.24, 0.17], "O111": [-0.65, 3.13, -2.07], "Hf15": [-1.83, -0.18, 3.43], "O79": [0.03, 0.8, -3.66], "O50": [-1.64, 1.92, 3.12], "Hf26": [0.74, 3.8, -0.92], "O194": [3.9, 0.53, -1.28], "O47": [-2.93, 2.72, 0.41], "Hf2": [0.56, 1.73, 3.95], "O184": [-2.66, 1.64, -3.23], "Hf5": [3.6, 2.5, -2.23], "Hf37": [-0.97, 2.53, -3.91], "O219": [-3.02, 4.39, -4.6]}}, "run_times": ["r²SCAN relaxation in our DFT code (250 atoms): 68 s on 16 vCPUs (AMD EPYC).", "r²SCAN single point with a search for lower states in our DFT code (250 atoms): 233 s on 16 vCPUs (AMD EPYC).", "sketches of the reaction's routes from a model of springs, 2 runs: 3 to 5 s each on 2 vCPUs (AMD EPYC).", "searches for saddles and their ends with a learned potential, and not DFT, 2 runs (251 atoms): 21 to 33 s each on one shared H100.", "search of the reaction's routes with the learned potential PET-MAD, 2 runs (251 atoms): 979 to 995 s each on 16 vCPUs (AMD EPYC).", "r²SCAN single point in our DFT code, 2 runs (251 atoms): 60 to 109 s each on 16 vCPUs (AMD EPYC 9755, Intel Xeon).", "r²SCAN relaxation of a reaction's end in our DFT code, 2 runs (251 atoms): 179 s each on 16 vCPUs (AMD EPYC 9R45, Intel Xeon 6975P-C).", "r²SCAN elastic band in our DFT code, 2 runs (251 atoms): 2,017 to 5,524 s each on 16 vCPUs (Intel Xeon).", "r²SCAN single point with a search for lower states in our DFT code, 5 runs (249 to 251 atoms): 15 to 43 s each on one H100.", "r²SCAN relaxation of a reaction's end in our DFT code (249 atoms): 14 s on one H100.", "HSE06 single point with a search for lower states in our DFT code, 6 runs (249 to 251 atoms): 48 to 91 s each on one H100.", "HISS single point with a search for lower states in our DFT code, 6 runs (249 to 251 atoms): 69 to 156 s each on one H100.", "RPBE single point with a search for lower states in our DFT code, 5 runs (249 to 251 atoms): 13 to 30 s each on one H100.", "RPBE single point with a search for lower states in our DFT code (250 atoms): 129 s on 16 vCPUs (AMD EPYC).", "r²SCAN+rVV10 single point with a search for lower states in our DFT code, 5 runs (249 to 251 atoms): 12 to 37 s each on one H100.", "r²SCAN+rVV10 single point with a search for lower states in our DFT code (250 atoms): 223 s on 16 vCPUs (AMD EPYC).", "r²SCAN displacements of hydrogen in our DFT code, 3 runs (251 atoms): 599 to 923 s each on 16 vCPUs (AMD EPYC, Intel Xeon)."]}